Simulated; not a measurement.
{"formula": "Ge3SeS2", "space_group": "P2_1/m", "property": "point defect", "of": {"defect": "Se on Ge's site", "site": ["Ge", "2e", 0.3393, 0.25, 0.8312]}, "method": {"name": "r²SCAN+rVV10 supercell at one k-point, searched from several starting structures in PBEsol, corrected for its size, and set against HSE06's band edges", "program": "VASP 6.6.1, with our DFT code for the band edges and the permittivity, and pydefect 0.10.1 for the correction"}, "notes": ["Charges from +2 to −2 were calculated, in a supercell of 72 atoms whose images lie 11.6 Å apart. There, at one mean-value k-point, away from Γ, VASP relaxed 20 defect structures with PBEsol, and then, with r²SCAN+rVV10, the best at each charge that the defect held. A relaxation stops, often at its first step in the second functional, once it is predicted to gain under 4 meV more in the first or 8 meV in the second, and that gain is counted. One that runs out of steps may have up to 50 meV left. The size correction (after Kumagai and Oba) uses a static permittivity of 18 to 32 by axis. Of three sites it is on the one that is lowest at a charge of +2, by 0.05 and 0.22 eV in PBEsol. Its other charges were started only there, and on another site its levels may differ.", "Only the nearest neighbours are listed, so longer bonds may be left out."], "caution": "Some of these results are doubtful; see the notes after them.", "structure": {"cell": {"a": 5.785, "b": 3.664, "c": 12.435, "beta": 98.87}, "sites": [["Ge", "2e", 0.1215, 0.25, 0.1519], ["Ge", "2e", 0.255, 0.25, 0.4931], ["Ge", "2e", 0.3393, 0.25, 0.8312], ["Se", "2e", 0.5227, 0.25, 0.2841], ["S", "2e", 0.7333, 0.25, 0.9491], ["S", "2e", 0.9478, 0.25, 0.6117]], "relaxed_in": "r²SCAN+rVV10", "starting_structure": "a calculated one from the Alexandria database"}, "values": {"host_band_gap_eV": 0.9, "stable_charges": [0, -2], "further_charges_may_be_stable": true, "transition_levels": [{"charges": "0/-2", "above_valence_band_eV": 0.24, "below_conduction_band_eV": 0.66}], "formation_energy_with_fermi_level_at_valence_band_top_eV": {"0": 1.68, "-2": 2.16}, "formation_energy_with_fermi_level_in_mid_gap_eV": 1.26, "growth_for_these_energies": {"favours_the_defect": "most", "chemical_potentials_from_elements_at_0_K_eV": {"Se": -0.48, "Ge": 0.0}, "in_equilibrium_with": ["the phases into which the crystal would decompose, in its place", "elemental Ge", "solid GeSe from Alexandria"]}}, "ground_state": {"method": "r²SCAN+rVV10", "program": "our DFT code", "energy_above_hull_meV_per_atom": 64, "magnetic_order": "none"}, "notes_on_the_results": {"notes": ["Aligned by the mean electrostatic potential, HSE06's valence-band top lies 0.14 eV below r²SCAN+rVV10's, and its conduction-band bottom 0.19 eV above r²SCAN+rVV10's, whose gap is 0.57 eV with the supercell's settings. Unless it is said below, a deep level stays put while those edges move, so its depth changes by that edge's shift.", "The level (0/−2) takes more than one electron at once (negative U), and there the charge −1 lies 0.17 eV higher by a hydrogen-like estimate.", "At a charge of 0, it has 2 Se at 2.40 Å, where Ge had 1 S at 2.51 Å and 2 Se at 2.53 Å (of which 1 S is now 3.28 Å away), and lies 0.4 Å off the site. At a charge of −2, it has 1 Se at 2.39 Å and 1 Ge at 2.52 Å, where Ge had 1 S at 2.51 Å and 2 Se at 2.53 Å (of which 1 Se is now 3.19 Å away and 1 S is now 3.27 Å away), and lies 0.6 Å off the site.", "These energies put the crystal 64 meV per atom above its competing phases of other formulas, so it is taken as level with them, which narrows the chemical potentials' range or fixes them.", "By a count of its electrons it could be a donor, but no run at a positive charge gave a state that is counted. r²SCAN's valence band lies above HSE06's, and may cover a donor level. So any level near that band may be wrong, and a positive charge may be stable.", "No growth is in equilibrium with so unstable a crystal. Its own atoms' chemical potentials are on average 0.06 eV higher than those that are used, and one element's may be many times that, which would shift the formation energies, but not the levels.", "The remaining notes are on the crystal's structure and ground state.", "At its size, the gap in r²SCAN+rVV10 is typically 20 to 40% too narrow, by our tests, and can be under half the real one."], "on_the_method": {"known_error": "This sort of defect wasn't checked systematically, but donors' levels deeper than 0.1 eV were 0.4 eV from measured ones on average, and anion vacancies' 0.6 eV; formation energies were 0.5 eV off for Schottky and Frenkel pairs, nearly all in halides, and a like calculation of neutral oxygen vacancies was 0.8 eV off."}}, "run_times": {"this_property": ["Our DFT code, r²SCAN single point, 2 runs (12 atoms): 9 s (40 k-points) and 20 s (144 k-points) on 4 vCPUs (AMD EPYC).", "Our DFT code, r²SCAN single point with band energies (12 atoms, 100 k-points, bands at 148 k-points): 15 s on 16 vCPUs (AMD EPYC).", "Our DFT code, r²SCAN single point with band energies, 2 runs (12 atoms, 100 k-points): 17 s (bands at 22 k-points) and 17 s (bands at 30 k-points) on 4 vCPUs (AMD EPYC).", "Our DFT code, HSE06 single point with band energies (12 atoms, 70 k-points, bands at 6 k-points): 3.4 min on 16 vCPUs (AMD EPYC).", "Our DFT code, r²SCAN single point with band energies (12 atoms, 70 k-points, bands at 4 k-points): 19 s on 4 vCPUs (AMD EPYC).", "Our DFT code, r²SCAN DFPT Γ-point phonons, permittivity and Born charges with their ground state (12 atoms, 100 k-points, further k-points of its own for the field's response): 1.7 min on 16 vCPUs (AMD EPYC).", "pydefect, finite-size charge corrections, 17 runs: 2 to 4 s each on 4 vCPUs, summing to 43 s.", "Its runs, timed or not, include those on the perfect crystal, and any on an element, but not those behind its hull of competing phases."]}}